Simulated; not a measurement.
{"formula": "La2SnS5", "space_group": "Pbam", "property": "point defect", "of": {"defect": "S vacancy", "site": ["S", "4g", 0.1867, 0.0697, 0]}, "method": {"name": "DD-RSH-CAM supercell at one k-point, with the atoms held where r²SCAN left them after a search in PBEsol, and corrected for its size", "program": "VASP 6.6.1, with our DFT code for the band gap and the permittivities, and pydefect 0.10.1 for the correction", "known_error": "Seven anion vacancies' levels were 0.2 eV from measured ones on average."}, "notes": ["VASP then ran DD-RSH-CAM on three of the defect's structures and on the perfect cell, with the atoms held. Those are the states that were stable in r²SCAN or might become so, and the hybrid hasn't tested any other charge. The valence-band top is the perfect cell's highest level, moved by r²SCAN's step from its k-point to the true top, and the gap of 0.6 eV is DD-RSH-CAM's by our DFT code. These values leave out spin–orbit coupling, which hardly changes the ground state's gap. DD-RSH-CAM's share of exact exchange falls from 100% at short range to 10% at long range, which is the inverse of the crystal's electronic permittivity, and is half way between at 0.4 Å."], "caution": "Some of these results are doubtful; see the notes after them.", "structure": {"cell": {"a": 7.978, "b": 11.352, "c": 4.024}, "sites": [["La", "4g", 0.0742, 0.3312, 0], ["Sn", "2b", 0, 0, 0.5], ["S", "2d", 0, 0.5, 0.5], ["S", "4g", 0.1867, 0.0697, 0], ["S", "4h", 0.1431, 0.7987, 0.5]], "relaxed_in": "r²SCAN", "starting_structure": "a calculated one from the Materials Project"}, "values": {"host_band_gap_eV": 0.64, "stable_charges": null, "transition_levels": [{"charges": "+2/+1", "above_valence_band_eV": null, "below_conduction_band_eV": null}, {"charges": "+1/0", "above_valence_band_eV": null, "below_conduction_band_eV": null}]}, "ground_state": {"method": "r²SCAN", "program": "our DFT code", "energy_above_hull_meV_per_atom": 0, "magnetic_order": "none"}, "notes_on_the_results": {"notes": ["Those differ slightly, which adds to the error of any difference between the runs, and can by itself fail a check.", "Charges from +2 to 0 were calculated, in a supercell of 64 atoms whose images lie 11.3 Å apart. There, at one mean-value k-point, away from Γ, VASP relaxed ten defect structures with PBEsol, and then, with r²SCAN, the best at each charge that the defect held. A relaxation stops, often at its first step in the second functional, once it is predicted to gain under 4 meV more in the first or 8 meV in the second, and that gain is counted. One that runs out of steps may have up to 50 meV left. The size correction (after Kumagai and Oba) uses a static permittivity of 22 to 27 by axis, from our DFT code's perturbation theory with r²SCAN. That functional gives this crystal a direct gap of only 0.31 eV, so the permittivity is a rough one, from a coarse k-mesh that avoids the points of high symmetry. Of three sites it is on the one that is lowest at a charge of +2, by 0.60 and 1.41 eV in PBEsol. Its other charges were started only there, and on another site its levels may differ.", "As the Fermi level rises through the gap, the defect's charge seems to go from +2 to +1, then 0. (+2/+1) isn't settled: at a charge of +1, not every starting structure settled in the search for a distortion that traps its electron. (+1/0) isn't settled: at a charge of +1, not every starting structure settled in the search for a distortion that traps its electron. It isn't known whether the defect can turn negative.", "Counting from the valence-band top, the study from r²SCAN's energies, in HSE06's gap of 0.6 eV, has (+2/+1) not settled; (+1/0) not settled. Not all of that study's levels are settled.", "At a charge of +2, its 2 nearest Sn (at first 2.63 Å away) move about 0.35 Å outwards, and its nearest La (at first 3.10 Å away) moves about 0.15 Å outwards.", "These further numbers aren't settled. By DD-RSH-CAM's own states, at +2, +1 and 0, (+1/0) lies 0.15 eV inside the conduction band, and (+2/+1) lies 0.22 eV inside the conduction band.", "The remaining notes are on the crystal's structure and ground state.", "In r²SCAN, a gap as narrow as this crystal's is often half the real one, or less."]}, "run_times": {"this_property": ["Our DFT code, r²SCAN DFPT permittivity and Born charges with their ground state (16 atoms, 120 k-points, further k-points of its own for the field's response): 93 s on 16 vCPUs (AMD EPYC).", "Our DFT code, RPA@r²SCAN dielectric matrix at one q-point with its ground state (16 atoms, 2 k-points, 1,521 empty bands, 150 eV screening cutoff): 37 s on 16 vCPUs (AMD EPYC).", "Our DFT code, DD-RSH-CAM single point (16 atoms, 48 k-points): 2.2 min on 32 vCPUs (AMD EPYC).", "Our DFT code, DD-RSH-CAM's screened stand-in single point with band energies, 2 runs (16 atoms, 48 k-points): 2.3 min (bands at 1 k-point) and 2.7 min (bands at 4 k-points) on 32 vCPUs (AMD EPYC).", "Our DFT code, r²SCAN single point (16 atoms, 24 k-points): 13 s on 4 vCPUs (AMD EPYC).", "Our DFT code, HSE06 single point with band energies, 2 runs (16 atoms, 48 k-points): 2.0 min (bands at 1 k-point) and 2.6 min (bands at 4 k-points) on 32 vCPUs (AMD EPYC).", "Our DFT code, r²SCAN single point with band energies (16 atoms, 72 k-points, bands at 4 k-points): 24 s on 4 vCPUs (AMD EPYC).", "Our DFT code, r²SCAN DFPT permittivity and Born charges with their ground state (16 atoms, 30 k-points): 2.5 min on 16 vCPUs (AMD EPYC).", "Our DFT code, r²SCAN DFPT Γ-point phonons with their ground state (16 atoms, 30 k-points): 21 min on 16 vCPUs (AMD EPYC).", "pydefect, finite-size charge corrections, 13 runs: 2 to 3 s each on 4 vCPUs, summing to 29 s.", "Its runs, timed or not, include those on the perfect crystal, and the semilocal search for the defect's structures."]}}